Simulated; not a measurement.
{"series": "Core levels after a step on α-cristobalite SiO₂(101) with 4.9 single silanols per nm²: first Hf(OMe)₄ monomer binds at O–H and loses OMe as MeOH; and in this step HY replaces the grafted group's OMe with Y, releasing MeOH", "what_changes": "the molecule HY", "about": "These values are gathered from the members' own records, and the series may have further members that aren't given here. A pair of members is compared in the methods that have both. The methods disagree on it if two put it in opposite orders, each by more than any stated margin, and it's otherwise too close to tell if one is within that margin. Signs are counted likewise. A percentage is null where the mean size is within the margin. Agreement between methods doesn't show that they're right.", "quantities": [{"quantity": "Hf 4f7/2 binding energy from the clean face's vacuum level, in eV", "methods_and_checks": ["Plane-wave PAW DFT in VASP 6.6.1, as the difference of total energies with and without a core hole, corrected on a surface for the hole's periodic images. Each functional takes the same structure, which r²SCAN+rVV10 in our DFT code relaxed, mostly from a learned potential's proposal. Each element's binding energies are tied to one measured line, so the functionals' agreement on their size shows little, and it's their changes between members that test them. The runs have a frozen core, and on our test molecules r²SCAN's 2p shifts of Al, Si, P and S were on average 6 to 7% larger than all-electron PySCF's, by up to 0.6 eV, and some metals' were off by as large a share or more. A small shift whose initial- and final-state parts nearly cancel can be off by a larger one. A member with unlike atoms of an element gives the sort that its note names. Unless the quantity names an element, that atom can be of another element from one member to the next, as the one that binds comes first. Outside metals each face has its own zero, its vacuum level, so a change of binding energy between faces includes that of their potentials, and spectra wouldn't show it as it stands. Members can differ in their site and coverage, and their own records have the known errors."], "members": [{"member": "H₂O", "note": "4f7/2 of Hf in C2H7HfO3, bonded to 3 O, and to 2 O of the surface; its sort is unchecked against measurements", "r²SCAN": 22.4, "HSE06": 22.42, "PBEsol": 22.04}, {"member": "H₂S", "note": "4f7/2 of Hf in C2H7HfO2S, bonded to 2 O and S, and to 2 O of the surface; its sort is unchecked against measurements", "r²SCAN": 22.2, "HSE06": 22.22, "PBEsol": 21.84}], "agreement": {"margin": 0.1, "all methods": {"on_each_member's_sign": {"agree": 2, "disagree": 0}, "on_each_pair's_order": {"agree": 1, "disagree": 0}}, "HSE06 against r²SCAN": {"on_each_member's_sign": {"agree": 2, "disagree": 0}, "on_each_pair's_order": {"agree": 1, "disagree": 0}, "mean_difference": 0.02, "mean_absolute_difference_as_percent_of_the_mean_size": 0.1, "mean_absolute_difference_in_changes_between_members_as_percent_of_their_mean_size": 0.0}, "PBEsol against r²SCAN": {"on_each_member's_sign": {"agree": 2, "disagree": 0}, "on_each_pair's_order": {"agree": 1, "disagree": 0}, "mean_difference": -0.36, "mean_absolute_difference_as_percent_of_the_mean_size": 1.6, "mean_absolute_difference_in_changes_between_members_as_percent_of_their_mean_size": 0.0}}}, {"quantity": "O 1s binding energy from the clean face's vacuum level, in eV", "methods_and_checks": ["Plane-wave PAW DFT in VASP 6.6.1, as the difference of total energies with and without a core hole, corrected on a surface for the hole's periodic images. Each functional takes the same structure, which r²SCAN+rVV10 in our DFT code relaxed, mostly from a learned potential's proposal. Each element's binding energies are tied to one measured line, so the functionals' agreement on their size shows little, and it's their changes between members that test them. The runs have a frozen core, and on our test molecules r²SCAN's 2p shifts of Al, Si, P and S were on average 6 to 7% larger than all-electron PySCF's, by up to 0.6 eV, and some metals' were off by as large a share or more. A small shift whose initial- and final-state parts nearly cancel can be off by a larger one. A member with unlike atoms of an element gives the sort that its note names. Unless the quantity names an element, that atom can be of another element from one member to the next, as the one that binds comes first. Outside metals each face has its own zero, its vacuum level, so a change of binding energy between faces includes that of their potentials, and spectra wouldn't show it as it stands. Members can differ in their site and coverage, and their own records have the known errors."], "members": [{"member": "H₂O", "note": "1s of O in C2H7HfO3, bonded to C and Hf; its sort is unchecked against measurements", "r²SCAN": 537.18, "HSE06": 537.16, "PBEsol": 537.3}, {"member": "H₂S", "note": "1s of O in C2H7HfO2S, bonded to C and Hf; its sort is unchecked against measurements", "r²SCAN": 537.2, "HSE06": 537.18, "PBEsol": 537.34}], "agreement": {"margin": 0.1, "all methods": {"on_each_member's_sign": {"agree": 2, "disagree": 0}, "on_each_pair's_order": {"agree": 0, "disagree": 0, "too_close_to_tell": 1}}, "HSE06 against r²SCAN": {"on_each_member's_sign": {"agree": 2, "disagree": 0}, "on_each_pair's_order": {"agree": 0, "disagree": 0, "too_close_to_tell": 1}, "mean_difference": -0.02, "mean_absolute_difference_as_percent_of_the_mean_size": 0.0, "mean_absolute_difference_in_changes_between_members_as_percent_of_their_mean_size": null}, "PBEsol against r²SCAN": {"on_each_member's_sign": {"agree": 2, "disagree": 0}, "on_each_pair's_order": {"agree": 0, "disagree": 0, "too_close_to_tell": 1}, "mean_difference": 0.13, "mean_absolute_difference_as_percent_of_the_mean_size": 0.0, "mean_absolute_difference_in_changes_between_members_as_percent_of_their_mean_size": null}}}, {"quantity": "C 1s binding energy from the clean face's vacuum level, in eV", "methods_and_checks": ["Plane-wave PAW DFT in VASP 6.6.1, as the difference of total energies with and without a core hole, corrected on a surface for the hole's periodic images. Each functional takes the same structure, which r²SCAN+rVV10 in our DFT code relaxed, mostly from a learned potential's proposal. Each element's binding energies are tied to one measured line, so the functionals' agreement on their size shows little, and it's their changes between members that test them. The runs have a frozen core, and on our test molecules r²SCAN's 2p shifts of Al, Si, P and S were on average 6 to 7% larger than all-electron PySCF's, by up to 0.6 eV, and some metals' were off by as large a share or more. A small shift whose initial- and final-state parts nearly cancel can be off by a larger one. A member with unlike atoms of an element gives the sort that its note names. Unless the quantity names an element, that atom can be of another element from one member to the next, as the one that binds comes first. Outside metals each face has its own zero, its vacuum level, so a change of binding energy between faces includes that of their potentials, and spectra wouldn't show it as it stands. Members can differ in their site and coverage, and their own records have the known errors."], "members": [{"member": "H₂O", "note": "1s of C in C2H7HfO3, bonded to 3 H and O; its sort is unchecked against measurements", "r²SCAN": 291.91, "HSE06": 291.94, "PBEsol": 291.83}, {"member": "H₂S", "note": "1s of C in C2H7HfO2S, bonded to 3 H and O; its sort is unchecked against measurements", "r²SCAN": 291.85, "HSE06": 291.87, "PBEsol": 291.76}], "agreement": {"margin": 0.1, "all methods": {"on_each_member's_sign": {"agree": 2, "disagree": 0}, "on_each_pair's_order": {"agree": 0, "disagree": 0, "too_close_to_tell": 1}}, "HSE06 against r²SCAN": {"on_each_member's_sign": {"agree": 2, "disagree": 0}, "on_each_pair's_order": {"agree": 0, "disagree": 0, "too_close_to_tell": 1}, "mean_difference": 0.025, "mean_absolute_difference_as_percent_of_the_mean_size": 0.0, "mean_absolute_difference_in_changes_between_members_as_percent_of_their_mean_size": null}, "PBEsol against r²SCAN": {"on_each_member's_sign": {"agree": 2, "disagree": 0}, "on_each_pair's_order": {"agree": 0, "disagree": 0, "too_close_to_tell": 1}, "mean_difference": -0.085, "mean_absolute_difference_as_percent_of_the_mean_size": 0.0, "mean_absolute_difference_in_changes_between_members_as_percent_of_their_mean_size": null}}}, {"quantity": "shift from the substrate's own line, of a surface atom that the species has changed, in eV", "methods_and_checks": ["Plane-wave PAW DFT in VASP 6.6.1, as the difference of total energies with and without a core hole, corrected on a surface for the hole's periodic images. Each functional takes the same structure, which r²SCAN+rVV10 in our DFT code relaxed, mostly from a learned potential's proposal. Each element's binding energies are tied to one measured line, so the functionals' agreement on their size shows little, and it's their changes between members that test them. The runs have a frozen core, and on our test molecules r²SCAN's 2p shifts of Al, Si, P and S were on average 6 to 7% larger than all-electron PySCF's, by up to 0.6 eV, and some metals' were off by as large a share or more. A small shift whose initial- and final-state parts nearly cancel can be off by a larger one. A member with unlike atoms of an element gives the sort that its note names. Unless the quantity names an element, that atom can be of another element from one member to the next, as the one that binds comes first. Outside metals each face has its own zero, its vacuum level, so a change of binding energy between faces includes that of their potentials, and spectra wouldn't show it as it stands. Members can differ in their site and coverage, and their own records have the known errors."], "members": [{"member": "H₂O", "note": "1s of surface O bonded to Si, and to Hf of the species; its sort is unchecked against measurements", "r²SCAN": -0.97, "HSE06": -0.95, "PBEsol": -0.91}, {"member": "H₂S", "note": "1s of surface O bonded to Si, and to Hf of the species; its sort is unchecked against measurements", "r²SCAN": -1.16, "HSE06": -1.14, "PBEsol": -1.1}], "agreement": {"margin": 0.1, "all methods": {"on_each_member's_sign": {"agree": 2, "disagree": 0}, "on_each_pair's_order": {"agree": 1, "disagree": 0}}, "HSE06 against r²SCAN": {"on_each_member's_sign": {"agree": 2, "disagree": 0}, "on_each_pair's_order": {"agree": 1, "disagree": 0}, "mean_difference": 0.02, "mean_absolute_difference_as_percent_of_the_mean_size": 1.9, "mean_absolute_difference_in_changes_between_members_as_percent_of_their_mean_size": 0.0}, "PBEsol against r²SCAN": {"on_each_member's_sign": {"agree": 2, "disagree": 0}, "on_each_pair's_order": {"agree": 1, "disagree": 0}, "mean_difference": 0.06, "mean_absolute_difference_as_percent_of_the_mean_size": 5.6, "mean_absolute_difference_in_changes_between_members_as_percent_of_their_mean_size": 0.0}}}]}